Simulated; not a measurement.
{"formula": "Y2FeCuC", "space_group": "P4/mmm", "property": "magnetic ground state among collinear orders", "method": {"name": "r²SCAN", "program": "dft", "known_error": "On metals of V to Ni other than oxides and halides in our tests, it told rightly whether a magnet has a net moment or is an antiferromagnet in 82 of 96, made strong magnets' net moments 14% too large on average, and gave moments to 13 of 22 that have no magnetic order. Its competing phases and elements may have used any of our builds. Put on one zero, their energies agreed within 0.13 meV per atom in nine of ten, but about one magnetic run in fifty ended in another state."}, "notes": ["The moments are spins alone, and a site's is that within a sphere whose radius is about 0.4 of its atom's shortest bond.", "r²SCAN puts the magnetic metals Cr, Fe and Co too low in energy beside many of their compounds, so one that has been made can seem unstable, most of all where that element is among its competing phases.", "Plain r²SCAN's moments in the antiferromagnetic metals that we tested were about right where the measured ones are large, but 1 to 2 μB too high where those are about 2 μB or less. Plain r²SCAN also gives moments, small or large, to many metals that have no magnetic order."], "caution": "Some of these results are doubtful; see the notes after them.", "structure": {"cell": {"a": 4.939, "c": 3.695}, "sites": [["Y", "2e", 0, 0.5, 0.5], ["Fe", "1a", 0, 0, 0], ["Cu", "1c", 0.5, 0.5, 0], ["C", "1b", 0, 0, 0.5]], "relaxed_in": "r²SCAN", "starting_structure": "a calculated one from the Alexandria database"}, "values": {"magnetic_order": "antiferromagnetic", "kind_of_order_is_decided_in_this_method": true, "net_moment_μB_per_formula_unit": 0.0, "site_moments_μB": {"Fe": [1.92, -1.92], "Cu": [0.03, -0.03]}, "list_of_orders": [{"order": "the ground state's order (spins opposed in all of the Fe–Fe pairs at 3.69 Å and none at 4.94 Å)", "energy_meV_per_magnetic_atom": -209}, {"order": "spins opposed in all of the Fe–Fe pairs at 3.69 Å and all at 4.94 Å", "energy_meV_per_magnetic_atom": -176}, {"order": "spins opposed in all of the Fe–Fe pairs at 3.69 Å and half at 4.94 Å", "energy_meV_per_magnetic_atom": -163}, {"order": "spins opposed in half of the Fe–Fe pairs at 3.69 Å and none at 4.94 Å", "energy_meV_per_magnetic_atom": -122}, {"order": "parallel spins (1.3 μB on Fe)", "energy_meV_per_magnetic_atom": 0}]}, "ground_state": {"method": "r²SCAN", "program": "dft", "energy_above_hull_meV_per_atom": 26}, "notes_on_the_results": {"notes": ["By their coarse meshes of k-points, the list's energies can be several meV off.", "Spins are opposed in all of the Fe–Fe pairs at 3.69 Å and in none at 4.94 Å. The spins form alternating (001) layers, 3.7 Å apart.", "This is the lowest state found from 23 collinear starts. The list's distances and energies, per Fe, are from rougher runs with fewer k-points, on one structure close to the final one. With the two compared states relaxed and with the full k-points, this state lies 181 meV per Fe below parallel spins. The list leaves out further states, from −19.1 up."]}}